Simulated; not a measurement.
{"formula": "Ba2CdBr6", "space_group": "P2_1/c", "property": "Bader charges", "method": {"name": "r²SCAN+rVV10, with Bader's analysis of the density", "program": "our DFT code", "known_error": "In our tests on over 100 crystals, our DFT code's and VASP's mean charges of an element differed by 0.01 e in the median, and by about 0.3 e at most, in perchlorates, where our DFT code's match a calculation with all the electrons."}, "notes": ["A Bader charge is not an oxidation state: in a salt it's usually smaller, and in an alloy it also counts how the atoms share the space.", "Our own script averages the atoms' charges, and gives any maximum of the density on a bond between two like atoms of a non-metal or metalloid to those atoms.", "The remaining notes are on the crystal's structure and ground state.", "The gap of a halide in r²SCAN+rVV10 is typically 25 to 35% too narrow, by our tests."], "structure": {"cell": {"a": 6.917, "b": 8.416, "c": 12.11, "beta": 123.46}, "sites": [["Ba", "4e", 0.2902, 0.1101, 0.7428], ["Cd", "2a", 0, 0, 0], ["Br", "4e", 0.1616, 0.0218, 0.2604], ["Br", "4e", 0.2097, 0.696, 0.0512], ["Br", "4e", 0.3875, 0.1686, 0.0509]], "relaxed_in": "r²SCAN+rVV10", "starting_structure": "a calculated one from the Alexandria database"}, "values": {"mean_charges_e": {"Ba": 1.58, "Cd": 1.06, "Br": -0.7}, "mean_basin_volumes_Å3": {"Ba": 26.9, "Cd": 16.7, "Br": 37.2}}, "ground_state": {"method": "r²SCAN+rVV10", "program": "our DFT code", "energy_above_hull_meV_per_atom": 10, "magnetic_order": "none"}, "run_times": {"this_property": ["Our DFT code, r²SCAN+rVV10 single point with Bader charges (18 atoms, 72 k-points): 13 s on 16 vCPUs (AMD EPYC)."]}}